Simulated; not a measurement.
{"formula": "LaMg2Ge2", "space_group": "I4/mmm", "property": "relaxed structure and formation energy", "method": {"name": "r²SCAN", "program": "dft", "known_error": "On alloys and other crystals with few anions or none in our tests, it missed measured formation enthalpies by 0.05 eV per atom and volumes by 1.5% on average. Its competing phases and elements may have used one too. Put on one zero, their energies agreed within 0.13 meV per atom in nine of ten, but about one magnetic run in fifty ended in another state."}, "notes": ["A learned potential took the relaxation's first steps, and DFT finished it. No distortion of lower symmetry was looked for, except any that an order of spins or orbitals brings, so the crystal may be unstable against one.", "The hull is built from a list of measured and predicted phases of these elements, in the same method. Most of those were relaxed by a learned potential and then loosely by DFT, which in a few left the potential's cell as it was.", "The states at the Fermi level are averaged over about 0.1 eV.", "The formation energy is relative to double hcp La, hcp Mg and diamond Ge."], "caution": "Some of these results are doubtful; see the notes after them.", "values": {"formation_energy_eV_per_atom": -0.626, "energy_above_hull_meV_per_atom": 18, "cohesive_energy_eV_per_atom": 3.65, "band_gap_eV": 0.0, "states_at_fermi_level_per_eV_per_atom": 0.44, "unenhanced_sommerfeld_coefficient_mJ_per_K2_per_mol_of_atoms": 1.05, "density_g_per_cm3": 4.93, "volume_Å3_per_atom": 22.42, "magnetic_order": "none", "dimensions_of_bonding": 3, "is_polar": false, "nearest_neighbours_Å": {"Ge–Ge": 2.57, "Mg–Ge": 2.74, "La–Ge": 3.35}, "neighbours": {"La": "8 Ge at 3.35 Å and 8 Mg at 3.66 Å", "Mg": "4 Ge at 2.74 Å, 4 Mg at 3.09 Å and 4 La at 3.66 Å", "Ge": "1 Ge at 2.57 Å, 4 Mg at 2.74 Å and 4 La at 3.35 Å"}, "lowest_mixture_of_other_formulas": [{"formula": "La4Mg5Ge6", "space_group": "Cmc2_1", "share_of_atoms": 0.632, "formation_energy_eV_per_atom": -0.749}, {"formula": "Mg2Ge", "space_group": "Fm-3m", "share_of_atoms": 0.284, "formation_energy_eV_per_atom": -0.351, "structure_is_from": "the Materials Project"}, {"formula": "La3Ge5", "space_group": "Fdd2", "share_of_atoms": 0.084, "formation_energy_eV_per_atom": -0.855, "structure_is_from": "the Materials Project"}], "energy_above_that_mixture_meV_per_atom": 18}, "structure": {"cell": {"a": 4.368, "c": 11.748}, "sites": [["La", "2a", 0, 0, 0], ["Mg", "4d", 0, 0.5, 0.25], ["Ge", "4e", 0, 0, 0.3907]], "relaxed_in": "r²SCAN", "before_relaxation": {"source": "a calculated one from the Alexandria database", "space_group": "I4/mmm", "cell": {"a": 4.369, "c": 11.872}, "sites": [["La", "2a", 0, 0, 0], ["Mg", "4d", 0, 0.5, 0.25], ["Ge", "4e", 0, 0, 0.3917]]}}, "notes_on_the_results": {"notes": ["Learned potentials relaxed some other structures of this formula and put them higher, and DFT didn't calculate them, so one may still be lower. The nearest is in space group P4/mmm, and is estimated to lie about 5 meV per atom higher.", "The relaxed crystal is itself among the listed phases, one from Alexandria.", "No lower state came from starting with parallel or opposed spins."]}, "run_times": {"relaxation_and_ground_state": ["The learned potential PET-MAD, first guess at the structure, which DFT may not use (5 atoms): 17 s on 4 vCPUs (Intel Xeon).", "r²SCAN single point, 8 runs: from 5 s (5 atoms, 256 k-points, light settings) to 16 s (5 atoms, 100 k-points, spin-polarised) on 4 vCPUs (AMD EPYC), summing to 77 s.", "r²SCAN single point (10 atoms, 144 k-points, spin-polarised, light settings): 9 s on 16 vCPUs (AMD EPYC).", "r²SCAN relaxation (5 atoms, 400 k-points, 5 steps): 14 s on 4 vCPUs (AMD EPYC).", "r²SCAN single point with band energies (5 atoms, 400 k-points, bands at 184 k-points): 13 s on 4 vCPUs (AMD EPYC).", "Together these used 10 vCPU-minutes."]}}